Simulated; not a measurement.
{"formula": "CaIr2Zn3", "space_group": "Cmcm", "property": "Bader charges", "method": {"name": "r²SCAN, with Bader's analysis of the density", "program": "our DFT code", "known_error": "In our tests on over 100 crystals, our DFT code's and VASP's mean charges of an element differed by 0.01 e in the median, and by about 0.3 e at most, in perchlorates, where our DFT code's match a calculation with all the electrons."}, "notes": ["Sites are numbered by element in the order of the structure's list, and are given only where an element's atoms differ by 0.05 e or more.", "A Bader charge is not an oxidation state: in a salt it's usually smaller, and in an alloy it also counts how the atoms share the space.", "Our own script averages the atoms' charges, and gives any maximum of the density on a bond between two like atoms of a non-metal or metalloid to those atoms.", "Electrons between the atoms, as in an electride, count as an atom's unless the density has a maximum there.", "The values leave out spin–orbit coupling."], "structure": {"cell": {"a": 9.252, "b": 8.12, "c": 5.663}, "sites": [["Ca", "4c", 0, 0.1433, 0.25], ["Ir", "8e", 0.2748, 0, 0], ["Zn", "4c", 0, 0.524, 0.25], ["Zn", "8g", 0.1955, 0.7624, 0.25]], "relaxed_in": "r²SCAN", "starting_structure": "a calculated one from the Open Quantum Materials Database"}, "values": {"mean_charges_e": {"Ca": 1.42, "Ir": -1.11, "Zn": 0.26}, "charges_of_unlike_sites_e": {"Zn1": 0.33, "Zn2": 0.23}, "mean_basin_volumes_Å3": {"Ca": 14.3, "Ir": 23.7, "Zn": 14.9}}, "ground_state": {"method": "r²SCAN", "program": "our DFT code", "energy_above_hull_meV_per_atom": 44, "magnetic_order": "none"}, "notes_on_the_results": {"notes": ["The remaining notes are on the crystal's structure and ground state.", "The crystal lies 44 meV per atom above another structure of this formula, one built by analogy with a form of CaNi₂Zn₃, in space group P6/mmm."]}, "run_times": {"this_property": ["Our DFT code, r²SCAN single point with Bader charges (12 atoms, 420 k-points): 16 s on 16 vCPUs (AMD EPYC)."]}}